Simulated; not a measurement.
{"formula": "Ti(SeO3)2", "space_group": "P2_1/c", "property": "quasiparticle band gap", "method": {"name": "G₀W₀ from r²SCAN with the DFT code's correction for the incomplete basis, without phonons or spin–orbit coupling, but for the values that name the coupling", "program": "The DFT code, with the basis correction from", "known_error": "In our tests on 28 compounds of Ti, V or Cr, G₀W₀ from r²SCAN with the basis correction and the self-energy's diagonal alone missed 9 measured band gaps by 0.3 eV on average (by 6% in the median) and by 0.9 at worst, and was too wide in 7 and too narrow in 2. It lay from 0.27 eV below to 2.61 eV above the 19 measured optical gaps, which excitons can lower, and differed from them by 32% in the median. Spin–orbit coupling was included in 24 of those tests."}, "notes": ["For the gap with spin–orbit coupling, each band edge is moved as the coupling moves it in r²SCAN.", "Excitons absorb light below this gap: by some tens of meV in a covalent semiconductor, by up to several tenths of an eV in an oxide, and by 1 to 4 eV where molecular ions or separate groups, such as NO₂⁻ or VO₄³⁻, hold them.", "Coordinates of k are in the reciprocal axes of the conventional cell."], "values": {"band_gap_eV": 4.41, "gap_type": "indirect, but nearly direct", "valence_top_at": "near k = (0, 0, 0.33)", "conduction_bottom_at": "Γ", "least_direct_gap_eV": 4.47, "least_direct_gap_at": "Γ", "numerical_error_eV": 0.25, "quasiparticle_weight_at_valence_top": 0.74, "quasiparticle_weight_at_conduction_bottom": 0.73, "gap_between_the_same_states_in_r²SCAN_eV": 2.93, "gap_between_the_same_states_with_bare_exchange_eV": 14.8, "band_gap_with_spin_orbit_eV": 4.4, "gap_type_with_spin_orbit": "indirect", "conduction_bottom_with_spin_orbit_at": "zone-boundary point k = (0.5, 0.5, −0.5)", "least_direct_gap_with_spin_orbit_eV": 4.47}, "structure": {"cell": {"a": 4.772, "b": 8.333, "c": 6.846, "beta": 110.92}, "sites": [["Ti", "2a", 0, 0, 0], ["Se", "4e", 0.3655, 0.1419, 0.6786], ["O", "4e", 0.1003, 0.053, 0.7526], ["O", "4e", 0.26, 0.1615, 0.1715], ["O", "4e", 0.3342, 0.6538, 0.5931]], "relaxed_in": "r²SCAN", "starting_structure": "a measured one from the Crystallography Open Database"}, "ground_state": {"method": "r²SCAN", "program": "dft", "energy_above_hull_meV_per_atom": 0, "band_gap_eV": 2.93, "magnetic_order": "none"}, "notes_on_the_results": {"notes": ["Other k-points, in another valley or along a flat band, lie so near an edge in energy that whether the gap is direct is too close to tell. Taken at face value, the valence band is 0.06 eV lower at Γ than at a point near k = (0, 0, 0.33), and the conduction band is 0.01 eV higher at the zone-boundary point k = (0.5, 0.5, −0.5) than at Γ.", "On 32 k-points, with the screening and the empty bands cut off at 100 eV, G₀W₀'s gap is an unconverged 4.45 eV between the final edge states. Extrapolating the mesh, from 12 and 32 points, changes that by 0.00 eV. The DFT code's own correction for the incomplete basis, taken from two further runs on that finer mesh, one without it and one with it and with the program's own choice of bands and screening cutoff, changes it by −0.04 eV. An edge lies between the mesh's points, where the correction is interpolated. The numerical error is about ±0.25 eV, mostly from the basis. The basis's share of that error isn't measured for this crystal, but is taken as 40% of the correction, and at least 0.25 eV.", "The compact d levels of Ti converge very slowly with the basis in GW, so where they form a band edge, the gap rests on the DFT code's correction for that basis, and may be off by a few tenths of an eV. Its accuracy isn't established for Ti, where the error may be larger.", "Spin–orbit coupling changes r²SCAN's gap by under 0.02 eV.", "As is usual, this G₀W₀ takes only the self-energy's diagonal, and linearises the quasiparticle equation. The weights Z are from the runs without the basis correction.", "The DFT code gives the quasiparticle levels and their correction for the basis, and our own scripts extrapolate them in k-points and interpolate them onto a denser mesh of k-points."]}, "run_times": {"this_property": ["G₀W₀@r²SCAN quasiparticle energies with their ground state (18 atoms, 12 k-points, 657 bands, 100 eV screening cutoff): 25 s on 4 vCPUs (AMD EPYC).", "G₀W₀@r²SCAN quasiparticle energies with their ground state (18 atoms, 32 k-points, 657 bands, 100 eV screening cutoff): 57 s on 16 vCPUs (AMD EPYC).", "r²SCAN single point with band energies, 2 runs (18 atoms, 40 k-points): 13 s (bands at 1 k-point) and 14 s (bands at 12 k-points) on 4 vCPUs (AMD EPYC).", "G₀W₀@r²SCAN quasiparticle energies without the basis correction, with their ground state (18 atoms, 32 k-points, 657 bands, 100 eV screening cutoff): 98 s on 4 vCPUs (Intel Xeon).", "G₀W₀@r²SCAN quasiparticle energies with the basis correction, with their ground state (18 atoms, 32 k-points, 437 bands, 100 eV screening cutoff): 97 s on 4 vCPUs (Intel Xeon).", "r²SCAN+SOC single point with band energies (18 atoms, 40 k-points, with a search for the band edges over many further k-points): 19 s on 16 vCPUs (AMD EPYC).", "Together these used 37 vCPU-minutes."]}}